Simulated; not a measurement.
{"formula": "Ba3Pd2As4", "space_group": "C2/m", "property": "relaxed structure and formation energy", "method": {"name": "r²SCAN+rVV10", "program": "dft", "known_error": "On compounds with a large volume per atom in our tests, it missed measured formation enthalpies by 0.06 eV per atom and volumes by 1.7% on average. Its competing phases and elements may have used one too. Put on one zero, their energies agreed within 0.13 meV per atom in nine of ten, but about one magnetic run in fifty ended in another state."}, "notes": ["A learned potential took the relaxation's first steps, and DFT finished it. No distortion of lower symmetry was looked for, except any that an order of spins or orbitals brings, so the crystal may be unstable against one.", "The hull is built from a list of measured and predicted phases of these elements, in the same method. Most of those were relaxed by a learned potential and then loosely by DFT, which in a few left the potential's cell as it was.", "In our tests the cohesive energies of 22 transition metals missed by 0.4 eV per atom on average, and a compound carries its elements' errors in proportion.", "The states at the Fermi level are averaged over about 0.1 eV.", "A label such as Ba1 counts that element's sites, in the structure's order.", "The formation energy is relative to bcc Ba, fcc Pd (ferromagnetic in r²SCAN+rVV10, unlike the real metal; the moments lower that metal by about 10 meV per Pd atom) and grey As.", "Our list of phases has no other structure of this formula, so none was compared."], "structure": {"cell": {"a": 12.034, "b": 4.448, "c": 8.836, "beta": 96.34}, "sites": [["Ba", "2a", 0, 0, 0], ["Ba", "4i", 0.3363, 0, 0.3347], ["Pd", "4i", 0.3873, 0, 0.7187], ["As", "4i", 0.0546, 0, 0.3846], ["As", "4i", 0.2831, 0, 0.9422]], "relaxed_in": "r²SCAN+rVV10", "before_relaxation": {"source": "a calculated one from the Alexandria database", "space_group": "C2/m", "cell": {"a": 12.191, "b": 4.521, "c": 8.936, "beta": 95.91}, "sites": [["Ba", "2a", 0, 0, 0], ["Ba", "4i", 0.3368, 0, 0.3352], ["Pd", "4i", 0.3878, 0, 0.7188], ["As", "4i", 0.0549, 0, 0.3832], ["As", "4i", 0.2808, 0, 0.942]]}}, "values": {"formation_energy_eV_per_atom": -1.08, "energy_above_hull_meV_per_atom": 0, "cohesive_energy_eV_per_atom": 4.17, "band_gap_eV": 0.0, "states_at_fermi_level_per_eV_per_atom": 0.37, "unenhanced_sommerfeld_coefficient_mJ_per_K2_per_mol_of_atoms": 0.86, "density_g_per_cm3": 6.53, "volume_Å3_per_atom": 26.11, "magnetic_order": "none", "dimensions_of_bonding": 3, "is_polar": false, "nearest_neighbours_Å": {"Pd–As": 2.45, "Ba–Pd": 3.38, "Ba–As": 3.39}, "neighbours": {"Ba1": "8 As (2 at 3.39, 4 at 3.42 and 2 at 3.50 Å) and 4 Pd at 3.50 Å", "Ba2": "4 Pd (1 at 3.38, 1 at 3.41 and 2 at 3.48 Å) and 8 As at 3.43 to 3.50 Å", "Pd": "3 As (1 at 2.45 and 2 at 2.53 Å) and 6 Ba at 3.38 to 3.50 Å [PdAs₃ trigonal plane]", "As1": "2 Pd at 2.53 Å, 1 As at 2.54 Å and 6 Ba at 3.39 to 3.48 Å", "As2": "1 Pd at 2.45 Å, 2 As at 2.61 Å and 6 Ba (2 at 3.42, 1 at 3.46 and 3 at 3.50 Å)"}, "lowest_mixture_of_other_formulas": [{"formula": "Ba3Pd4As4", "space_group": "Pmmm", "share_of_atoms": 0.611, "formation_energy_eV_per_atom": -0.984, "structure_is_by_analogy": true}, {"formula": "Ba3As4", "space_group": "Fdd2", "share_of_atoms": 0.389, "formation_energy_eV_per_atom": -1.213, "structure_is_by_analogy": true}], "energy_above_that_mixture_meV_per_atom": -7}, "notes_on_the_results": {"notes": ["Through its 8 As, Ba1 shares faces with 6 Ba, edges with 6 Ba and 4 Pd, and corners with 8 Ba and 2 Pd. Through its 8 As, Ba2 shares faces with 6 Ba, edges with 6 Ba and 4 Pd, and corners with 8 Ba and 5 Pd. Through its 3 As, Pd shares edges with 6 Ba, and corners with 6 Ba and 2 Pd (Pd–As–Pd 123°).", "The relaxed crystal is itself among the listed phases, one from Alexandria.", "No moments survive from a start with parallel spins."]}, "run_times": {"relaxation_and_ground_state": ["The learned potential PET-MAD, first guess at the structure, which DFT may not use (9 atoms): 11 s on 4 vCPUs (AMD EPYC).", "r²SCAN+rVV10 single point, 2 runs (9 atoms): 14 s (162 k-points, light settings) and 16 s (50 k-points, spin-polarised) on 4 vCPUs (AMD EPYC).", "r²SCAN+rVV10 single point, 2 runs (9 atoms): 12 s (384 k-points) and 12 s (162 k-points, spin-polarised, light settings) on 16 vCPUs.", "r²SCAN+rVV10 relaxation, 2 runs (9 atoms): 14 s (162 k-points, 7 steps) and 22 s (384 k-points, 5 steps) on 16 vCPUs.", "r²SCAN+rVV10 single point with band energies (9 atoms, 200 k-points, bands at 264 k-points): 27 s on 16 vCPUs (AMD EPYC).", "Together these used 26 vCPU-minutes."]}}